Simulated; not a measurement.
{"formula": "C22H26CdCl2N6O12", "space_group": "P-1", "property": "orbital make-up of the electronic states", "method": {"name": "r²SCAN+rVV10, with Löwdin's projections of the states", "program": "our DFT code", "known_error": "In our tests on 61 crystals, our DFT code and VASP agreed within 0.05 eV on a centre and 1 point on a share nine times in ten, but another choice of orbitals often changes a share by 10 to 60% of itself, and typically moves a centre by 0.1 eV, or by 0.3 for an early metal's d and 0.7 for a metal's p."}, "notes": ["Our DFT code projects the states on free atoms' orbitals, made orthogonal by Löwdin's method, and our own script averages over energy, so counts and shares are approximate.", "A shell's centre is the mean energy of the middle 80% of its filled states, over all its element's atoms, and its marks are the means around their 10% and 90% points. Its count includes its share of the bonds, so a formally empty shell has one too.", "What a shell has below the lowest energy that is counted, as in the 2s bands of N, O and F, is left out, so its count can be short.", "In our tests against measurement (in arXiv:1505.05245 and arXiv:2007.11150), r²SCAN put the d states of Zn and Cd 1.6 to 3.2 eV too high.", "Energies are from the valence-band top, and states are counted down to −12 eV, or −17 for Cd 4d. A shell may have gaps between its marks, so its centre is a mean and needn't be a level. Weight in a distant band can pull a mark far out, and the centre too.", "The shares of the highest filled and the lowest empty state are means over any states that are degenerate with them. Those within 0.3 eV can differ, since a flatter band nearby can outweigh that state.", "The rest of the states lies in shells that aren't named, such as most elements' outer s, or in no orbital, as between the atoms. Most metals' empty p shells aren't projected on, so their neighbours' counts and shares take in part of that weight.", "The remaining notes are on the crystal's structure and ground state.", "In a crystal of molecules, the gap in r²SCAN+rVV10 was typically 35 to 45% narrower than by G₀W₀ in our tests."], "values": {"filled_shells": {"N 2p": {"electrons_per_atom": 3.7, "centre_eV": -3.98, "lower_mark_eV": -9.9, "upper_mark_eV": -0.7}, "H 1s": {"electrons_per_atom": 0.6, "centre_eV": -6.07, "lower_mark_eV": -9.9, "upper_mark_eV": -2.9}, "Cd 4d": {"electrons_per_atom": 10.0, "centre_eV": -6.16, "lower_mark_eV": -6.9, "upper_mark_eV": -4.2}, "C 2p": {"electrons_per_atom": 2.8, "centre_eV": -4.95, "lower_mark_eV": -9.8, "upper_mark_eV": -1.1}, "O 2p": {"electrons_per_atom": 4.8, "centre_eV": -3.63, "lower_mark_eV": -7.9, "upper_mark_eV": -1.1}, "Cl 3p": {"electrons_per_atom": 1.4, "centre_eV": -7.99, "lower_mark_eV": -8.4, "upper_mark_eV": -6.0}}, "shares_within_0.3_eV_of_the_valence_band_top_percent": {"C 2p": 86, "N 2p": 11, "O 2p": 1, "the rest": 1}, "shares_within_0.3_eV_of_the_conduction_band_bottom_percent": {"C 2p": 79, "N 2p": 17, "the rest": 3}, "shares_of_the_highest_filled_state_percent": {"C 2p": 86, "N 2p": 12, "O 2p": 1, "the rest": 1}, "shares_of_the_lowest_empty_state_percent": {"C 2p": 74, "N 2p": 23, "the rest": 3}}, "structure": {"cell": {"a": 7.747, "b": 7.715, "c": 11.323, "alpha": 84.46, "beta": 78.94, "gamma": 79.59}, "sites": [["N", "2i", 0.0794, 0.0744, 0.7979], ["N", "2i", 0.2955, 0.4936, 0.8273], ["N", "2i", 0.4667, 0.7466, 0.2125], ["H", "2i", 0.0731, 0.333, 0.051], ["H", "2i", 0.0895, 0.6332, 0.4058], ["H", "2i", 0.1065, 0.6969, 0.1853], ["H", "2i", 0.1337, 0.6298, 0.926], ["H", "2i", 0.1207, 0.1639, 0.4536], ["H", "2i", 0.1617, 0.5957, 0.6882], ["H", "2i", 0.2719, 0.8539, 0.7651], ["H", "2i", 0.2758, 0.9573, 0.3556], ["H", "2i", 0.3393, 0.9021, 0.1011], ["H", "2i", 0.3571, 0.3949, 0.5382], ["H", "2i", 0.3946, 0.9101, 0.9611], ["H", "2i", 0.4357, 0.7737, 0.5735], ["H", "2i", 0.4461, 0.3659, 0.9508], ["Cd", "1a", 0, 0, 0], ["C", "2i", 0.0067, 0.749, 0.3725], ["C", "2i", 0.0183, 0.7837, 0.2488], ["C", "2i", 0.1103, 0.1378, 0.5501], ["C", "2i", 0.1946, 0.9664, 0.7234], ["C", "2i", 0.2178, 0.9921, 0.5978], ["C", "2i", 0.2715, 0.4986, 0.7128], ["C", "2i", 0.3485, 0.8682, 0.5245], ["C", "2i", 0.3637, 0.8642, 0.4042], ["C", "2i", 0.3788, 0.3871, 0.6304], ["C", "2i", 0.4265, 0.3707, 0.8582], ["C", "2i", 0.4873, 0.7386, 0.3289], ["O", "2i", 0.0284, 0.7019, 0.9735], ["O", "2i", 0.1446, 0.1975, 0.2572], ["O", "2i", 0.2496, 0.4251, 0.1238], ["O", "2i", 0.3002, 0.9543, 0.0259], ["O", "2i", 0.3097, 0.3884, 0.3233], ["O", "2i", 0.4546, 0.1792, 0.1824], ["Cl", "2i", 0.2897, 0.2975, 0.222]], "relaxed_in": "r²SCAN+rVV10", "starting_structure": "a measured one from the Crystallography Open Database"}, "ground_state": {"method": "r²SCAN+rVV10", "program": "our DFT code", "energy_above_hull_meV_per_atom": 456, "magnetic_order": "none"}, "notes_on_the_results": {"notes": ["The remaining notes are on the crystal's structure and ground state.", "Its volume ends 9% smaller and its cell's b ends 7% shorter than in the measured structure from which it began. The calculation leaves out thermal and zero-point expansion."]}, "run_times": {"this_property": ["Our DFT code, r²SCAN+rVV10 single point with density of states (69 atoms, 48 k-points, 320-point k-mesh for the density of states): 5.9 min on 16 vCPUs (Intel Xeon)."]}}